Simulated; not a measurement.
{"formula": "C14H12O3", "space_group": "P-1", "property": "electric field gradients and quadrupole couplings", "method": {"name": "r²SCAN+rVV10", "program": "dft", "known_error": "In our tests on 74 crystals, 83 quadrupole couplings of various elements lay typically 10% from the measured ones, and within 25% four times in five, though small ones can be far off."}, "notes": ["The gradients are for atoms at rest. Vzz is the tensor's principal value of largest size. A coupling is the size of eQVzz/h, for the isotope's tabulated quadrupole moment Q (Stone, IAEA, INDC(NDS)-0833, 2021). A site's number counts its element's sites in the structure's order.", "Our tests had no ²H. Where water or a CH₃, NH₃ or NH₄ group turns, a measured coupling is an average, and can be far smaller.", "The remaining notes are on the crystal's structure and ground state.", "In a crystal of molecules, the gap in r²SCAN+rVV10 was typically 35 to 45% narrower than by G₀W₀ in our tests."], "caution": "Some of these results are doubtful; see the notes after them.", "values": {"sites": {"C1": {"Vzz_1e21_V_per_m2": -3.68, "asymmetry": 0.15}, "C2": {"Vzz_1e21_V_per_m2": 2.68, "asymmetry": 0.31}, "C3": {"Vzz_1e21_V_per_m2": 3.69, "asymmetry": 0.08}, "C4": {"Vzz_1e21_V_per_m2": 2.81, "asymmetry": 0.17}, "C5": {"Vzz_1e21_V_per_m2": 2.0, "asymmetry": 0.36}, "C6": {"Vzz_1e21_V_per_m2": -3.52, "asymmetry": 0.77}, "C7": {"Vzz_1e21_V_per_m2": 2.8, "asymmetry": 0.09}, "C8": {"Vzz_1e21_V_per_m2": -1.23, "asymmetry": 0.73}, "C9": {"Vzz_1e21_V_per_m2": 3.48, "asymmetry": 0.25}, "C10": {"Vzz_1e21_V_per_m2": 2.83, "asymmetry": 0.13}, "C11": {"Vzz_1e21_V_per_m2": 0.77, "asymmetry": 0.29}, "C12": {"Vzz_1e21_V_per_m2": 2.67, "asymmetry": 0.16}, "C13": {"Vzz_1e21_V_per_m2": 3.47, "asymmetry": 0.86}, "C14": {"Vzz_1e21_V_per_m2": 2.84, "asymmetry": 0.11}, "H1": {"Vzz_1e21_V_per_m2": 2.87, "asymmetry": 0.07, "isotope": "2H", "quadrupole_coupling_size_MHz": 0.199, "highest_NQR_line_MHz": 0.152}, "H2": {"Vzz_1e21_V_per_m2": 2.78, "asymmetry": 0.07, "isotope": "2H", "quadrupole_coupling_size_MHz": 0.192, "highest_NQR_line_MHz": 0.148}, "H3": {"Vzz_1e21_V_per_m2": 2.85, "asymmetry": 0.05, "isotope": "2H", "quadrupole_coupling_size_MHz": 0.197, "highest_NQR_line_MHz": 0.15}, "H4": {"Vzz_1e21_V_per_m2": 2.89, "asymmetry": 0.08, "isotope": "2H", "quadrupole_coupling_size_MHz": 0.2, "highest_NQR_line_MHz": 0.154}, "H5": {"Vzz_1e21_V_per_m2": 2.84, "asymmetry": 0.04, "isotope": "2H", "quadrupole_coupling_size_MHz": 0.196, "highest_NQR_line_MHz": 0.149}, "H6": {"Vzz_1e21_V_per_m2": 2.79, "asymmetry": 0.04, "isotope": "2H", "quadrupole_coupling_size_MHz": 0.193, "highest_NQR_line_MHz": 0.146}, "H7": {"Vzz_1e21_V_per_m2": 2.84, "asymmetry": 0.04, "isotope": "2H", "quadrupole_coupling_size_MHz": 0.196, "highest_NQR_line_MHz": 0.149}, "H8": {"Vzz_1e21_V_per_m2": 2.88, "asymmetry": 0.06, "isotope": "2H", "quadrupole_coupling_size_MHz": 0.199, "highest_NQR_line_MHz": 0.152}, "H9": {"Vzz_1e21_V_per_m2": 2.76, "asymmetry": 0.03, "isotope": "2H", "quadrupole_coupling_size_MHz": 0.19, "highest_NQR_line_MHz": 0.144}, "H10": {"Vzz_1e21_V_per_m2": 2.85, "asymmetry": 0.06, "isotope": "2H", "quadrupole_coupling_size_MHz": 0.197, "highest_NQR_line_MHz": 0.151}, "H11": {"Vzz_1e21_V_per_m2": 2.87, "asymmetry": 0.06, "isotope": "2H", "quadrupole_coupling_size_MHz": 0.198, "highest_NQR_line_MHz": 0.152}, "H12": {"Vzz_1e21_V_per_m2": 2.23, "asymmetry": 0.18, "isotope": "2H", "quadrupole_coupling_size_MHz": 0.154, "highest_NQR_line_MHz": 0.122}, "O1": {"Vzz_1e21_V_per_m2": 18.0, "asymmetry": 0.7, "Vzz_axis": "at 29° to its shortest bond (to C)", "isotope": "17O", "quadrupole_coupling_size_MHz": 11.1, "highest_NQR_line_MHz": 3.09}, "O2": {"Vzz_1e21_V_per_m2": -13.8, "asymmetry": 0.34, "Vzz_axis": "at 85° to its shortest bond (to C)", "isotope": "17O", "quadrupole_coupling_size_MHz": 8.56, "highest_NQR_line_MHz": 2.51}, "O3": {"Vzz_1e21_V_per_m2": 12.7, "asymmetry": 0.22, "Vzz_axis": "at 47° to the line to its nearest atom, an H", "isotope": "17O", "quadrupole_coupling_size_MHz": 7.83, "highest_NQR_line_MHz": 2.33}}}, "structure": {"cell": {"a": 7.164, "b": 7.399, "c": 11.843, "alpha": 95.95, "beta": 96.78, "gamma": 115.46}, "sites": [["C", "2i", 0.0288, 0.0578, 0.1756], ["C", "2i", 0.0269, 0.8008, 0.3803], ["C", "2i", 0.07, 0.6703, 0.7962], ["C", "2i", 0.0718, 0.3156, 0.5397], ["C", "2i", 0.0918, 0.8594, 0.7767], ["C", "2i", 0.0975, 0.2225, 0.7252], ["C", "2i", 0.0696, 0.4381, 0.1353], ["C", "2i", 0.1753, 0.1671, 0.1083], ["C", "2i", 0.1889, 0.3552, 0.0877], ["C", "2i", 0.2854, 0.4476, 0.5638], ["C", "2i", 0.2576, 0.9389, 0.4035], ["C", "2i", 0.3118, 0.3491, 0.7501], ["C", "2i", 0.3178, 0.093, 0.0632], ["C", "2i", 0.4067, 0.4622, 0.6683], ["H", "2i", 0.0215, 0.6952, 0.542], ["H", "2i", 0.0851, 0.5848, 0.1189], ["H", "2i", 0.1659, 0.6093, 0.7586], ["H", "2i", 0.2048, 0.9457, 0.7261], ["H", "2i", 0.297, 0.4366, 0.0335], ["H", "2i", 0.2896, 0.0941, 0.3929], ["H", "2i", 0.326, -0.0567, 0.4915], ["H", "2i", 0.3565, 0.5394, 0.5008], ["H", "2i", 0.337, 0.8879, 0.3433], ["H", "2i", 0.4001, 0.3608, 0.8336], ["H", "2i", 0.426, 0.4369, 0.3124], ["H", "2i", 0.4625, 0.8463, 0.0253], ["O", "2i", 0.0047, 0.8697, 0.189], ["O", "2i", 0.3204, 0.9322, 0.0795], ["O", "2i", 0.4485, 0.2173, 0.0045]], "relaxed_in": "r²SCAN+rVV10", "starting_structure": "a measured one from the Crystallography Open Database"}, "ground_state": {"method": "r²SCAN+rVV10", "program": "dft", "energy_above_hull_meV_per_atom": 187, "magnetic_order": "none"}, "notes_on_the_results": {"notes": ["By Löwdin's projections, O1's p orbital along the axis of Vzz holds 1.25 electrons, and the two across it 1.72 each on average; O2's p orbital along the axis of Vzz holds 1.80 electrons, and the two across it 1.49 each on average; O3's p orbital along the axis of Vzz holds 1.37 electrons, and the two across it 1.74 each on average. These counts move charge from anions to cations, so they compare only between sites with like neighbours, and to about 0.03 electron. In our tests such counts followed large changes of a gradient, but not always those of about 10%.", "Where the asymmetry is near 1, Vzz's sign and axis say little.", "The remaining notes are on the crystal's structure and ground state.", "Its volume ends 7% smaller and its cell's c ends 7% shorter than in the measured structure from which it began. The calculation leaves out thermal and zero-point expansion."]}, "run_times": {"this_property": ["r²SCAN+rVV10 single point with electric field gradients (58 atoms, 90 k-points): 37 s on 16 vCPUs (Intel Xeon).", "r²SCAN+rVV10 single point (58 atoms, 90 k-points): 48 s on 16 vCPUs (Intel Xeon).", "Together these used 23 vCPU-minutes."]}}